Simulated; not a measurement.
{"formula": "Mg3Ni6Ga2", "space_group": "Im-3m", "property": "Bader charges", "method": {"name": "r²SCAN, with Bader's analysis of the density", "program": "our DFT code", "known_error": "In our tests on over 100 crystals, our DFT code's and VASP's mean charges of an element differed by 0.01 e in the median, and by about 0.3 e at most, in perchlorates, where our DFT code's match a calculation with all the electrons."}, "notes": ["A Bader charge is not an oxidation state: in a salt it's usually smaller, and in an alloy it also counts how the atoms share the space.", "Our own script averages the atoms' charges, and gives any maximum of the density on a bond between two like atoms of a non-metal or metalloid to those atoms.", "Electrons between the atoms, as in an electride, count as an atom's unless the density has a maximum there."], "structure": {"cell": {"a": 8.475}, "sites": [["Mg", "12e", 0.2904, 0, 0], ["Ni", "24h", 0, 0.3382, 0.3382], ["Ga", "8c", 0.25, 0.25, 0.25]], "relaxed_in": "r²SCAN", "starting_structure": "a calculated one from the Alexandria database"}, "values": {"mean_charges_e": {"Mg": 1.48, "Ni": -0.66, "Ga": -0.24}, "mean_basin_volumes_Å3": {"Mg": 7.7, "Ni": 15.3, "Ga": 18.6}}, "ground_state": {"method": "r²SCAN", "program": "our DFT code", "energy_above_hull_meV_per_atom": 52, "magnetic_order": "none"}, "run_times": {"this_property": ["Our DFT code, r²SCAN single point with Bader charges (22 atoms, 7×7×7 k-mesh): 79 s on 4 vCPUs (Intel Xeon)."]}}